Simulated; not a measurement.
{"formula": "NaPrTe2", "space_group": "Fd-3m", "property": "surface energy and band edges", "of": {"face": "(2 1 0)", "termination": "NaPrTe2, with NaPrTe2 at 1.44 Å beneath it as cut"}, "method": {"name": "r²SCAN+rVV10 on a slab, with HSE06 for the band edges that are marked so", "program": "our DFT code", "known_error": "In our tests on ten faces, ionisation energies were on average 0.4 eV off in HSE06 and 0.8 in r²SCAN, and up to 1.1 and 1.7 too low (MgO), and seven faces' affinities 0.3 and 0.4 eV off on average, and up to 0.9 and 1.2; the surface energy is untested."}, "notes": ["The cut breaks 6.5 Na–Te (3.24 Å) and 6.5 Pr–Te (3.20 Å) bonds per nm², for the two new faces together.", "The band edges leave out the 4f levels of Pr, which may really lie in the gap and set the ionisation energy or the affinity.", "The slab is bare and stoichiometric. A learned potential (PET-OMat) chose its cut and starting positions, from which r²SCAN+rVV10 relaxed it, with its middle held. A reconstruction may have been missed.", "The remaining notes are on the crystal's structure and ground state.", "Pr is calculated as trivalent, with its 4f electrons held in the core, so their moment and levels are left out. Its PAW file is pslibrary's, regenerated with an added f projector that was set by agreement with VASP.", "The gap in r²SCAN+rVV10 is typically 20 to 30% too narrow, by our tests.", "With spin–orbit coupling a gap in r²SCAN+rVV10 is usually too narrow, so it needn't be nearer the real one than the gap without.", "The ground state's values with spin–orbit coupling are our DFT code's without it, plus the changes that VASP finds in r²SCAN, since our DFT code can't add it with our PAW files that hold 4f electrons in the core."], "caution": "The crystal's structure or ground state is in some doubt; see the notes after the results.", "structure": {"origin_choice": 2, "cell": {"a": 12.869}, "sites": [["Na", "16c", 0, 0, 0], ["Pr", "16d", 0.5, 0.5, 0.5], ["Te", "32e", 0.2516, 0.2516, 0.2516]], "relaxed_in": "r²SCAN+rVV10", "starting_structure": "a measured one from the Crystallography Open Database", "slab": {"atoms": 96, "thickness_A": 17.3, "surface_cell": {"a": 12.87, "b": 15.76, "gamma": 114.1}}}, "values": {"surface_energy_J_per_m2": 0.62, "ionisation_energy_eV": 5.03, "electron_affinity_eV": 3.74, "ionisation_energy_hse06_eV": 5.2, "electron_affinity_hse06_eV": 3.57, "gap_at_face_eV": 1.29, "tensile_surface_stress_averaged_over_directions_N_per_m": 0.2, "outer_atoms_move_out_from_slab_middle_A": {"Te": {"least": 0.05, "greatest": 0.23}, "Na": -0.11, "Pr": -0.3}}, "ground_state": {"method": "r²SCAN+rVV10", "program": "our DFT code", "energy_above_hull_meV_per_atom": 0, "magnetic_order_without_4f_moments": "none"}, "notes_on_the_results": {"notes": ["The values leave out spin–orbit coupling, which takes the crystal's gap from 1.29 to 1.00 eV, and can move both band edges.", "Another cut of this face gives 0.69 J/m².", "The remaining notes are on the crystal's structure and ground state.", "The ground state's band edges weren't searched for again with spin–orbit coupling, so its gap with that may be too wide."]}, "run_times": {"this_property": ["The learned potential PET-OMat, first guess at the structure, which DFT may not use (16 atoms): 7 s on 4 vCPUs (Intel Xeon).", "The learned potential PET-OMat, screening and relaxations of candidate slabs, 4 runs (at most 128 atoms): from 56 s to 3.9 min (both of those: 1 face) on 16 vCPUs (AMD EPYC), summing to 8.2 min.", "Our DFT code, r²SCAN+rVV10 relaxation in a fixed cell, 8 runs (cell with vacuum): from 20 s (32 atoms, 4 k-points, 4 steps) to 3.9 min (96 atoms, 4 k-points, 5 steps) on 16 vCPUs, summing to 15 min.", "Our DFT code, r²SCAN+rVV10 single point, 23 runs: from 8 s (32 atoms, 9 k-points, cell with vacuum) to 12 min (96 atoms, 18 k-points, cell with vacuum) on 16 vCPUs, summing to 61 min.", "Our DFT code, r²SCAN+rVV10 single point, 4 runs: from 21 s (16 atoms, 36 k-points) to 33 s (16 atoms, 42 k-points) on 4 vCPUs (AMD EPYC), summing to 1.8 min.", "Our DFT code, r²SCAN+rVV10 single point with band energies, 4 runs (cell with vacuum): from 32 s (48 atoms, 9 k-points, bands at 8 k-points) to 6.3 min (96 atoms, 8 k-points, bands at 9 k-points) on 16 vCPUs (AMD EPYC), summing to 14 min.", "Our DFT code, r²SCAN+rVV10 single point with band energies, 2 runs (16 atoms, bands at 1 k-point): 11 s (16 k-points) and 12 s (3×3×3 k-mesh) on 4 vCPUs (AMD EPYC).", "Our DFT code, HSE06 single point, 2 runs: 49 s (16 atoms, 3×3×3 k-mesh) and 13 min (32 atoms, 4 k-points, cell with vacuum) on 16 vCPUs (AMD EPYC).", "Our DFT code, HSE06 single point, 3 runs (64 atoms, cell with vacuum): from 7.5 min (1 k-point) to 56 min (2 k-points) on 32 vCPUs, summing to 72 min.", "Together these used 68 vCPU-hours.", "These runs were for 7 cuts of its faces together."]}}